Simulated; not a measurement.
{"formula": "Cu3SbSe4", "space_group": "P-43m", "property": "lattice thermal conductivity", "of": {"temperature_K": 600}, "method": {"name": "the phonons' Boltzmann equation with three-phonon, four-phonon and isotope scattering but none by electrons, and wave-like tunnelling between branches, on forces from r²SCAN", "program": "The DFT code, phono3py 4.13 and FourPhonon 1.3, with our own scripts for the force constants", "known_error": "In our tests near 300 K, some in PBEsol, crystals that were too anharmonic for this method or had imaginary modes came out at 0.3 to 4 times the measured value."}, "notes": ["The crystal is taken as perfectly ordered, and any mixing of its elements on one kind of site, as in a solid solution, would usually lower the conductivity, and greatly if their masses differ widely.", "In r²SCAN the crystal has no gap, or one of under 0.1 eV. Heat that electrons carry, which is most of a good metal's, is left out, and so is their scattering of phonons. In our test, InAs, InSb and black phosphorus, whose calculated gaps are under 0.1 eV, came within 13% of their measured conductivities. Cu, TiC and θ-TaN came within 15% of the lattice's part in published calculations that have that scattering, but W was 4 times as high. Al was about 2 to 3.5 times as high as published even without it. TiN, HfN, TaC and NbC, which were checked for their high values, were 4 to 9 times as high as published lattice parts.", "The supercells' electrons are smeared by 0.2 eV, which weakens any anomaly that comes from the Fermi surface.", "Wavevectors q are in the reciprocal axes of the conventional cell.", "The values leave out spin–orbit coupling.", "The remaining notes are on the crystal's structure and ground state.", "r²SCAN puts Cu's and Ag's filled d levels too high, so such a compound's gap is typically 0.6 to 1.1 eV too narrow, and can close."], "caution": "Some of these results are doubtful; see the notes after them.", "values": {"conductivity_W_per_m_K": null}, "structure": {"cell": {"a": 5.658}, "sites": [["Cu", "3c", 0, 0.5, 0.5], ["Sb", "1a", 0, 0, 0], ["Se", "4e", 0.2671, 0.2671, 0.2671]], "relaxed_in": "r²SCAN", "starting_structure": "a guess, made by putting other elements into a known structure and scaling its cell"}, "ground_state": {"method": "r²SCAN", "program": "dft", "energy_above_hull_meV_per_atom": 0, "magnetic_order": "none"}, "notes_on_the_results": {"notes": ["The conductivity isn't settled, since in displacements as large as thermal motion's at 600 K the cubic forces are 36.2% of the harmonic ones, and we trust force constants of the lattice at rest only up to 30%. The fitted force constants give no imaginary phonon.", "Its phonons' widths are on average 8.3% of their frequencies, where we trust this perturbation theory only up to 8%. Without four-phonon scattering, whose calculated rates are unsure once they are so high, the mean width would be 5.0%. The solution itself came to 2.20 W/(m K), as a mean over directions. That and the figures below may be far off, and count as no values. In our tests, crystals that were too anharmonic mostly came out at 0.4 to 0.9 times their measured conductivities, but CuI at 4 times. The force constants were fitted to the forces in 78 randomly displaced supercells, without the long-range forces of Born charges, which need a gap.", "The heat capacity is 1.81 MJ/(m³ K). In displacements as large as classical thermal motion's, the cubic forces are 36% of the harmonic ones. The strongest bonds set that figure, which says little of a loosely held atom. Over all the modes, most of which carry little heat, the phonons' widths are on average 8.3% of their frequencies, and would be 5.0% without four-phonon scattering. Four-phonon collisions make 27% of the scattering of those that carry the heat.", "Half of the heat is carried by phonons below 33 cm⁻¹, and nine tenths below 86, in a spectrum that reaches 210. Half is carried by free paths of over 32 nm, in modes that hold 0.80% of the heat capacity. Half is carried by phonons that are faster than 2.0 km/s, and half by those that live longer than 13 ps. These medians follow whichever modes still carry the heat, so more scattering can raise them.", "By frequency, 12% of the heat is carried below 20 cm⁻¹, and from there, in steps of 10 cm⁻¹, the shares are 26, 21, 12, 8, 5, 4, 4 and 4%, with 4% above 100. By branch, counted from the lowest at each wavevector, the first 6 carry 27, 20, 29, 1, 2 and 2%, and the other 18 together 18%.", "These are the 8 modes with the largest shares of the heat on this mesh of 1,331 wavevectors, each with its number of equivalent wavevectors, its frequency, speed and lifetime, and their joint share: branch 3 at q = (1/11, 0, 0), ×6, 20 cm⁻¹, 3.8 km/s, 100 ps, 14.1%; branch 3 at q = (1/11, 1/11, 0), ×12, 31 cm⁻¹, 3.9 km/s, 23 ps, 5.7%; branch 1 at q = (1/11, 1/11, 0), ×12, 12 cm⁻¹, 1.6 km/s, 97 ps, 3.7%; branch 3 at q = (2/11, 1/11, 0), ×24, 47 cm⁻¹, 3.6 km/s, 9.3 ps, 3.1%; branch 1 at q = (2/11, 1/11, 0), ×24, 21 cm⁻¹, 1.9 km/s, 30 ps, 2.9%; branch 1 at q = (2/11, 1/11, 1/11), ×24, 23 cm⁻¹, 1.8 km/s, 29 ps, 2.2%; branch 2 at q = (1/11, 1/11, 0), ×12, 16 cm⁻¹, 2.1 km/s, 30 ps, 2.2%; branch 1 at q = (1/11, 0, 0), ×6, 11 cm⁻¹, 2.1 km/s, 48 ps, 2.0%. The modes nearest Γ also stand for the longer waves that the mesh misses, so their shares, and those of the lowest frequencies, depend on the mesh. The four-phonon rates are sampled at random, so the lifetime and share of a mode that is scattered mostly that way can be far off.", "It would be 38% higher without four-phonon scattering, the same with one isotope of each element, and the same by relaxation times, which treat every collision as resisting the flow. Tunnelling between modes gives 8% of it, or 0.18 W/(m K), which is left out of the shares of the heat above. Our own correction for the longest sound waves, which phono3py's mesh samples poorly, gives 12% of the conductivity. In grains of 100 nm, whose walls scatter every phonon, it is 1.54 W/(m K), or 70% as much. That includes 0.18 W/(m K) of tunnelling, which was calculated again with the walls' scattering added to the modes' widths. Of the heat in those grains, tunnelling aside, half is carried below 43 cm⁻¹ and nine tenths below 95, and the lowest three branches carry 66%. Tunnelling isn't calculated again for the mean values without four-phonon scattering and with one isotope of each element, but is held at 0.18 W/(m K).", "By the fitted force constants, the lowest optical mode at Γ is 57 cm⁻¹, with 49% of its kinetic energy on Se, 28% on Sb and 23% on Cu; and the lowest mode of the waves that double the cell, at R, is 42 cm⁻¹, with 47% of its kinetic energy on Se and 43% on Sb. A mode can be low because its atoms are heavy, so these shares needn't show which atom is held most loosely.", "At 600 K its phonons are strongly damped. Heat then also shifts their frequencies, which is left out, and can change the value by a third or more.", "A separate calculation of its harmonic spectrum, by frozen waves, found no imaginary mode at its own wavevectors."]}, "run_times": {"this_property": ["Drawing of randomly displaced supercells: 1 s on 4 vCPUs (AMD EPYC).", "r²SCAN single point, 82 runs: from 13 s (24 atoms, 3×3×3 k-mesh) to 51 s (40 atoms, 72 k-points) on 16 vCPUs (AMD EPYC), summing to 36 min.", "phono3py and FourPhonon, phonon Boltzmann transport with three-phonon scattering and randomly sampled four-phonon processes, after a fit of force constants to given forces (8 atoms, 1,331 three-phonon q-points): 92 s on 16 vCPUs (AMD EPYC).", "Together these used 10 vCPU-hours."]}}